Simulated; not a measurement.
{"formula": "HfTaVO6", "space_group": "P4_2nm", "property": "phonon spectrum", "method": {"name": "harmonic phonons by finite displacements in r²SCAN+U", "program": "The DFT code for the forces and phonopy 4.13 for the interpolation, with our own scripts for the force constants and sums", "known_error": "In our tests of r²SCAN on magnetic insulators, mostly with a U, the highest optical frequency at Γ, without any longitudinal shift, was typically 1% from the measured one and at worst 35% (17 crystals), and the entropy, which lacks the spins' part, up to 22% too low (4)."}, "notes": ["The force constants are from frozen waves at 8 distinct wavevectors, on a superlattice that is at least 9 Å across.", "Its magnetic state has less symmetry than its space group, as has any distortion that comes with it, which can split modes, and where it makes two kinds of one named point, the softer is listed.", "The LO–TO splitting is from Born charges and ε∞ found by perturbation theory with PBEsol+U, on the crystal as relaxed in PBEsol+U, with a U of 2.4 eV on V, so the longitudinal modes and the highest frequency are less sure than the rest.", "On a superlattice under 10 Å across the displacements may be off by 5% or more, since it has few of the long waves on which they rest.", "The sums over the modes are given whether or not the crystal survives to each temperature, and leave out anharmonicity, thermal expansion and the spins' part.", "An instability between the calculated wavevectors could be missed, as could a weak one to a uniform strain.", "The Debye temperature is that of a Debye spectrum with the same mean frequency, and can lie far from the usual one, which rests on the sound waves.", "The dispersion's lines are in the reciprocal axes of the conventional cell, and run from Γ up to the wave that doubles the primitive cell. A point with * is interpolated, which is least sure for the lowest branches, and can make a real mode imaginary. At ζ = 0 the longitudinal modes have their shift for that direction. On a superlattice under 10 Å across, a low mode with * can be off by half or more, as one was in our test of HfVGe. The moments make some equivalent directions unlike. Each line is only one of those, and its indices don't say which.", "The values leave out spin–orbit coupling.", "The remaining notes are on the crystal's structure and ground state.", "In our tests on oxides, the gap in r²SCAN with a U missed measured ones by 0.5 eV on average, and was about as often too wide as too narrow.", "r²SCAN+U can choose the wrong magnetic order, or give one to a crystal that really has none."], "structure": {"cell": {"a": 4.733, "c": 9.319}, "sites": [["Hf", "2a", 0, 0, 0], ["Ta", "2a", 0, 0, 0.3367], ["V", "2a", 0, 0, 0.6696], ["O", "4c", 0.1913, 0.1913, 0.499], ["O", "4c", 0.1979, 0.1979, 0.1763], ["O", "4c", 0.2028, 0.2028, 0.8332]], "relaxed_in": "r²SCAN+U (U = 1 eV on V)", "starting_structure": "a calculated one from the Alexandria database"}, "values": {"has_imaginary_modes": false, "highest_frequency_cm-1": 838, "optical_frequencies_at_gamma_cm-1": [56, 56, 121, 129, 129, 137, 160, 161, 173, 173, 209, 213, 224, 227, 239, 239, 270, 274, 274, 292, 292, 303, 303, 313, 337, 337, 337, 361, 382, 410, 410, 417, 428, 437, 437, 468, 468, 505, 533, 535, 535, 558, 563, 563, 619, 632, 656, 690, 702, 809, 838], "frequencies_at_zone_boundary_cm-1": {"Z": [29, 29, 50, 50, 115, 115, 120, 120, 155, 155, 160, 160, 187, 187, 192, 192, 250, 250, 271, 271, 289, 289, 291, 291, 300, 300, 323, 323, 329, 329, 405, 405, 418, 418, 442, 442, 462, 462, 464, 464, 530, 530, 550, 550, 565, 565, 626, 626, 659, 659, 707, 707, 826, 826], "A": [48, 48, 65, 65, 113, 113, 127, 134, 155, 155, 177, 177, 191, 192, 230, 230, 242, 242, 256, 259, 266, 284, 289, 289, 314, 325, 333, 334, 346, 346, 376, 376, 392, 410, 430, 436, 436, 449, 463, 463, 482, 482, 493, 512, 528, 528, 572, 572, 679, 688, 764, 772, 806, 810], "M": [52, 52, 61, 61, 94, 94, 119, 119, 133, 133, 185, 185, 215, 215, 223, 223, 244, 244, 256, 256, 276, 276, 313, 313, 320, 320, 320, 320, 342, 342, 369, 369, 382, 382, 442, 442, 454, 454, 458, 458, 482, 482, 501, 501, 536, 536, 569, 569, 685, 685, 762, 762, 812, 812], "X": [75, 75, 105, 105, 125, 125, 132, 132, 134, 134, 174, 174, 218, 218, 224, 224, 243, 243, 270, 270, 279, 279, 293, 293, 308, 308, 328, 328, 355, 355, 379, 379, 398, 398, 427, 427, 450, 450, 486, 486, 515, 515, 553, 553, 579, 579, 600, 600, 670, 671, 742, 743, 814, 814], "R": [82, 82, 102, 102, 123, 123, 138, 138, 146, 146, 180, 180, 206, 206, 225, 225, 246, 246, 259, 259, 268, 268, 283, 283, 300, 300, 341, 341, 360, 360, 369, 369, 419, 419, 432, 432, 447, 447, 486, 486, 510, 510, 557, 557, 574, 574, 603, 603, 667, 667, 752, 752, 806, 806]}, "dispersion_cm-1": {"(ζ, 0, 0)": {"ζ = 0": [0, 0, 0, 56, 57, 121, 129, 131, 137, 161, 172, 173, 195, 209, 213, 224, 227, 239, 256, 270, 274, 291, 292, 303, 303, 313, 336, 337, 337, 357, 361, 382, 410, 414, 417, 428, 437, 437, 468, 505, 505, 533, 535, 552, 558, 563, 619, 632, 656, 690, 702, 754, 809, 838], "ζ = 1/4*": [54, 67, 76, 86, 101, 110, 121, 132, 144, 158, 159, 192, 193, 207, 224, 229, 234, 262, 272, 278, 282, 282, 287, 296, 302, 309, 310, 330, 345, 359, 365, 388, 398, 415, 424, 426, 442, 444, 481, 489, 518, 522, 529, 549, 564, 581, 613, 617, 670, 682, 701, 764, 803, 833], "ζ = 1/2": [75, 75, 105, 105, 125, 125, 132, 132, 134, 134, 174, 174, 218, 218, 224, 224, 243, 243, 270, 270, 279, 279, 293, 293, 308, 308, 328, 328, 355, 355, 379, 379, 398, 398, 427, 427, 450, 450, 486, 486, 515, 515, 553, 553, 579, 579, 600, 600, 670, 671, 742, 743, 814, 814]}, "(ζ, ζ, 0)": {"ζ = 0": [0, 0, 0, 56, 57, 121, 129, 131, 137, 161, 172, 173, 195, 209, 213, 224, 227, 239, 256, 270, 274, 291, 292, 303, 303, 313, 336, 337, 337, 357, 361, 382, 410, 414, 417, 428, 437, 437, 468, 505, 505, 533, 535, 552, 558, 563, 619, 632, 656, 690, 702, 754, 809, 838], "ζ = 1/4*": [63, 66, 69, 81, 103, 124, 126, 131, 134, 161, 180, 183, 187, 211, 217, 235, 238, 250, 268, 274, 278, 285, 297, 299, 305, 307, 312, 334, 338, 358, 376, 378, 391, 410, 416, 432, 448, 450, 472, 482, 509, 516, 519, 539, 559, 570, 590, 596, 674, 685, 722, 775, 807, 827], "ζ = 1/2": [52, 52, 61, 61, 94, 94, 119, 119, 133, 133, 185, 185, 215, 215, 223, 223, 244, 244, 256, 256, 276, 276, 313, 313, 320, 320, 320, 320, 342, 342, 369, 369, 382, 382, 442, 442, 454, 454, 458, 458, 482, 482, 501, 501, 536, 536, 569, 569, 685, 685, 762, 762, 812, 812]}, "(0, 0, ζ)": {"ζ = 0": [0, 0, 0, 56, 56, 121, 129, 129, 137, 160, 161, 173, 173, 209, 213, 226, 227, 239, 239, 274, 274, 292, 292, 303, 303, 313, 327, 337, 337, 337, 382, 410, 410, 417, 428, 437, 437, 468, 468, 503, 532, 535, 535, 558, 563, 563, 619, 631, 651, 656, 702, 704, 810, 838], "ζ = 1/4*": [22, 22, 52, 52, 65, 122, 122, 131, 143, 156, 157, 184, 185, 186, 193, 213, 243, 243, 256, 273, 273, 290, 290, 301, 301, 320, 321, 329, 330, 330, 392, 414, 414, 414, 438, 440, 440, 466, 466, 488, 532, 532, 541, 555, 564, 564, 621, 630, 655, 658, 705, 705, 815, 835], "ζ = 1/2": [29, 29, 50, 50, 115, 115, 120, 120, 155, 155, 160, 160, 187, 187, 192, 192, 250, 250, 271, 271, 289, 289, 291, 291, 300, 300, 323, 323, 329, 329, 405, 405, 418, 418, 442, 442, 462, 462, 464, 464, 530, 530, 550, 550, 565, 565, 626, 626, 659, 659, 707, 707, 826, 826]}}, "density_of_states": {"bin_width_cm-1": 50, "percent_of_modes": [0, 7, 9, 8, 8, 13, 9, 6, 9, 6, 7, 5, 2, 4, 2, 2, 4]}, "mean_frequency_cm-1": 362, "mean_frequency_by_element_cm-1": {"Hf": 150, "Ta": 168, "V": 287, "O": 443}, "debye_temperature_of_the_mean_frequency_K": 695, "widest_gap_cm-1": 28, "branch_groups": [{"branches": 48, "range_cm-1": [0, 632], "kinetic_energy_percent": {"O": 63, "Hf": 12, "Ta": 12, "V": 12}}, {"branches": 2, "range_cm-1": [651, 690], "kinetic_energy_percent": {"O": 98}}, {"branches": 2, "range_cm-1": [700, 775], "kinetic_energy_percent": {"O": 95}}, {"branches": 2, "range_cm-1": [803, 838], "kinetic_energy_percent": {"O": 98}}], "zero_point_energy_meV_per_atom": 67.4, "vibrational_free_energy_meV_per_atom": {"50 K": 67, "100 K": 66, "200 K": 57, "298 K": 41, "600 K": -44, "1000 K": -212}, "vibrational_entropy_J_per_K_mol_atoms": {"50 K": 1.2, "100 K": 4.6, "200 K": 12.3, "298 K": 19.1, "600 K": 34.0, "1000 K": 46.1}, "isochoric_heat_capacity_J_per_K_mol_atoms": {"50 K": 2.7, "100 K": 7.5, "200 K": 15.0, "298 K": 19.0, "600 K": 23.1, "1000 K": 24.2}, "isochoric_specific_heat_at_298_K_J_per_g_K": 0.337, "mean_on_site_force_constant_N_per_m": {"Hf": 333, "Ta": 429, "V": 281, "O": 216}, "rms_displacement_along_one_axis_at_298_K_Å": {"Hf": 0.063, "Ta": 0.06, "V": 0.06, "O": 0.076}, "rms_displacement_along_one_axis_at_0_K_Å": {"Hf": 0.029, "Ta": 0.028, "V": 0.037, "O": 0.054}, "rms_displacement_by_axis_at_298_K_Å": {"Hf": {"c": 0.056, "perpendicular to c": 0.067}, "Ta": {"c": 0.055, "perpendicular to c": 0.062}, "V": {"c": 0.054, "perpendicular to c": 0.063}, "O": {"c": 0.072, "perpendicular to c": 0.078}}}, "ground_state": {"method": "r²SCAN+U", "program": "dft", "energy_above_hull_meV_per_atom": 25, "magnetic_order": "antiferromagnetic"}, "notes_on_the_results": {"notes": ["The optical frequencies at Γ are without the shift of the longitudinal modes, which takes none above the highest.", "The zone's boundary is listed only where a wave doubles the cell. The softest mode there has 54% of its kinetic energy on Ta, 23% on Hf and 16% on O, and moves the atoms mostly perpendicular to c.", "The forces are those of its calculated antiferromagnetic order at 0 K."]}, "run_times": {"this_property": ["r²SCAN+U single point, 245 runs (spin-polarised): from 31 s (36 atoms, 64 k-points) to 4.5 min (72 atoms, 32 k-points) on 16 vCPUs (AMD EPYC), summing to 8.1 h.", "PBEsol+U single point, 2 runs (36 atoms, 24 k-points, spin-polarised): 40 to 53 s each on 4 vCPUs (AMD EPYC).", "PBEsol+U single point (36 atoms, 90 k-points, spin-polarised): 50 s on 16 vCPUs (AMD EPYC).", "PBEsol+U search for the lowest filling of the orbitals (36 atoms, 12 k-points, spin-polarised, light settings): 2.2 min on 16 vCPUs (AMD EPYC).", "PBEsol+U relaxation (36 atoms, 24 k-points, spin-polarised, 6 steps): 38 s on 16 vCPUs (AMD EPYC).", "PBEsol+U single point with band energies, 2 runs (36 atoms, 90 k-points, spin-polarised): 47 s (bands at 5 k-points) and 2.1 min (bands at 67 k-points) on 16 vCPUs (AMD EPYC).", "PBEsol+U DFPT permittivity and Born charges with their ground state (36 atoms, 60 k-points, further k-points of its own for the field's response, spin-polarised): 12 min on 16 vCPUs (AMD EPYC).", "phonopy, phonon spectrum and thermal properties from given force constants (18 atoms): 5 s on 4 vCPUs (AMD EPYC).", "phonopy, phonon density of states from given force constants (18 atoms): 2 s on 4 vCPUs (AMD EPYC).", "phonopy, phonon dispersion from given force constants (18 atoms): 2 s on 4 vCPUs (AMD EPYC).", "Together these used 135 vCPU-hours."]}}